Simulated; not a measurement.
{"formula": "YNiSn", "space_group": "Pnma", "property": "phonon spectrum", "method": {"name": "harmonic phonons by finite displacements in r²SCAN", "program": "The DFT code for the forces and phonopy 4.13 for the interpolation, with our own scripts for the force constants and sums", "known_error": "In our tests on crystals that r²SCAN makes metals without moments, the entropy at 298 K was typically 2% from the measured one and at worst 13% too low (13 crystals), the highest optical frequency at Γ, without any longitudinal shift, typically 4% and at worst 14% (14), and the zone's boundary wasn't tested."}, "notes": ["The force constants are from frozen waves at 10 distinct wavevectors, on a superlattice that is at least 15 Å across.", "The electrons are smeared by 0.15 eV, which weakens any anomaly that comes from the Fermi surface.", "The sums over the modes are given whether or not the crystal survives to each temperature, and leave out anharmonicity, thermal expansion and the electrons' part.", "The k-points can move a metal's low modes far: in our tests a denser mesh raised one by half in one metal, and made a large imaginary one real in another.", "An instability that the Fermi surface causes between the calculated wavevectors could be missed, as could a weak one to a uniform strain.", "The Debye temperature is that of a Debye spectrum with the same mean frequency, and can lie far from the usual one, which rests on the sound waves.", "The dispersion's lines are in the reciprocal axes of the conventional cell, and run from Γ up to the wave that doubles the primitive cell. A point with * is interpolated, which is least sure for the lowest branches, and can make a real mode imaginary.", "Wavevectors q are in the reciprocal axes of the conventional cell.", "The values leave out spin–orbit coupling."], "caution": "The crystal's structure or ground state is in some doubt; see the notes after the results.", "structure": {"cell": {"a": 7.145, "b": 4.448, "c": 7.646}, "sites": [["Y", "4c", 0.0132, 0.25, 0.2029], ["Ni", "4c", 0.302, 0.25, 0.915], ["Sn", "4c", 0.1904, 0.25, 0.5871]], "relaxed_in": "r²SCAN", "starting_structure": "a measured one from the Crystallography Open Database"}, "values": {"has_imaginary_modes": false, "highest_frequency_cm-1": 214, "optical_frequencies_at_gamma_cm-1": [68, 73, 93, 96, 97, 98, 98, 99, 109, 111, 115, 115, 122, 136, 137, 140, 150, 151, 152, 153, 154, 167, 170, 174, 175, 175, 193, 196, 196, 205, 209, 209, 214], "frequencies_at_zone_boundary_cm-1": {"q = (0, 0, 1/2)": [53, 53, 55, 55, 82, 82, 90, 90, 99, 99, 106, 106, 113, 113, 124, 124, 132, 132, 139, 139, 153, 153, 156, 156, 160, 160, 171, 171, 190, 190, 199, 199, 205, 205, 212, 212], "q = (1/2, 0, 0)": [58, 58, 59, 59, 83, 83, 86, 86, 91, 91, 102, 102, 119, 119, 127, 127, 139, 139, 142, 142, 151, 151, 156, 156, 170, 170, 175, 175, 180, 180, 196, 196, 206, 206, 212, 212], "q = (0, 1/2, 1/2)": [60, 60, 65, 65, 88, 88, 94, 94, 97, 97, 112, 112, 120, 120, 126, 126, 128, 128, 141, 141, 151, 151, 159, 159, 170, 170, 178, 178, 187, 187, 197, 197, 197, 197, 211, 211], "q = (1/2, 0, 1/2)": [62, 62, 68, 68, 70, 70, 80, 80, 110, 110, 110, 110, 122, 122, 125, 125, 138, 138, 140, 140, 142, 142, 155, 155, 159, 159, 170, 170, 193, 193, 195, 195, 206, 206, 212, 212], "q = (0, 1/2, 0)": [67, 67, 71, 71, 86, 86, 93, 93, 94, 94, 113, 113, 119, 119, 120, 120, 139, 139, 148, 148, 149, 149, 157, 157, 162, 162, 172, 172, 185, 185, 199, 199, 206, 206, 209, 209], "q = (1/2, 1/2, 0)": [72, 72, 72, 72, 91, 91, 91, 91, 105, 105, 105, 105, 125, 125, 125, 125, 135, 135, 135, 135, 159, 159, 159, 159, 167, 167, 167, 167, 193, 193, 193, 193, 205, 205, 205, 205], "q = (1/2, 1/2, 1/2)": [76, 76, 76, 76, 85, 85, 85, 85, 104, 104, 104, 104, 117, 117, 117, 117, 133, 133, 133, 133, 164, 164, 164, 164, 171, 171, 171, 171, 191, 191, 191, 191, 204, 204, 204, 204]}, "dispersion_cm-1": {"(ζ, 0, 0)": {"ζ = 0": [0, 0, 0, 68, 73, 93, 95, 97, 98, 98, 99, 109, 111, 115, 115, 122, 136, 137, 140, 150, 151, 152, 153, 154, 167, 170, 174, 175, 175, 193, 196, 196, 205, 209, 209, 214], "ζ = 1/4*": [30, 31, 51, 71, 77, 82, 83, 95, 97, 98, 101, 106, 112, 120, 123, 128, 134, 136, 144, 147, 148, 152, 154, 155, 171, 171, 173, 175, 175, 189, 196, 196, 205, 208, 210, 214], "ζ = 1/2": [58, 58, 59, 59, 83, 83, 86, 86, 91, 91, 102, 102, 119, 119, 127, 127, 139, 139, 142, 142, 151, 151, 156, 156, 170, 170, 175, 175, 180, 180, 196, 196, 206, 206, 212, 212]}, "(0, ζ, 0)": {"ζ = 0": [0, 0, 0, 68, 73, 93, 95, 97, 98, 98, 99, 109, 111, 115, 115, 122, 136, 137, 140, 150, 151, 152, 153, 154, 167, 170, 174, 175, 175, 193, 196, 196, 205, 209, 209, 214], "ζ = 1/4*": [47, 51, 66, 83, 84, 85, 87, 92, 104, 105, 105, 105, 113, 113, 117, 119, 126, 137, 138, 146, 149, 154, 160, 167, 167, 168, 168, 170, 183, 184, 196, 200, 202, 210, 210, 212], "ζ = 1/2": [67, 67, 71, 71, 86, 86, 93, 93, 94, 94, 113, 113, 119, 119, 120, 120, 139, 139, 148, 148, 149, 149, 157, 157, 162, 162, 172, 172, 185, 185, 199, 199, 206, 206, 209, 209]}, "(0, 0, ζ)": {"ζ = 0": [0, 0, 0, 68, 73, 93, 95, 97, 98, 98, 99, 109, 111, 115, 115, 122, 136, 137, 140, 150, 151, 152, 153, 154, 167, 170, 174, 175, 175, 193, 196, 196, 205, 209, 209, 214], "ζ = 1/4*": [28, 29, 48, 68, 69, 88, 91, 97, 97, 99, 103, 107, 112, 116, 123, 129, 133, 134, 135, 148, 151, 152, 154, 155, 159, 169, 172, 174, 182, 195, 196, 198, 205, 207, 211, 214], "ζ = 1/2": [53, 53, 55, 55, 82, 82, 90, 90, 99, 99, 106, 106, 113, 113, 124, 124, 132, 132, 139, 139, 153, 153, 156, 156, 160, 160, 171, 171, 190, 190, 199, 199, 205, 205, 212, 212]}}, "density_of_states": {"bin_width_cm-1": 20, "percent_of_modes": [0, 1, 3, 10, 12, 14, 12, 15, 12, 11, 11]}, "mean_frequency_cm-1": 137, "mean_frequency_by_element_cm-1": {"Y": 133, "Ni": 145, "Sn": 133}, "debye_temperature_of_the_mean_frequency_K": 263, "widest_gap_cm-1": 0, "zero_point_energy_meV_per_atom": 25.5, "vibrational_free_energy_meV_per_atom": {"50 K": 25, "100 K": 20, "200 K": -2, "298 K": -35, "600 K": -182, "1000 K": -436}, "vibrational_entropy_J_per_K_mol_atoms": {"50 K": 4.1, "100 K": 13.6, "200 K": 28.0, "298 K": 37.4, "600 K": 54.5, "1000 K": 67.1}, "isochoric_heat_capacity_J_per_K_mol_atoms": {"50 K": 8.9, "100 K": 18.0, "200 K": 22.9, "298 K": 24.0, "600 K": 24.7, "1000 K": 24.9}, "isochoric_specific_heat_at_298_K_J_per_g_K": 0.27, "mean_on_site_force_constant_N_per_m": {"Y": 101, "Ni": 80, "Sn": 143}, "rms_displacement_along_one_axis_at_298_K_Å": {"Y": 0.085, "Ni": 0.095, "Sn": 0.08}, "rms_displacement_along_one_axis_at_0_K_Å": {"Y": 0.04, "Ni": 0.047, "Sn": 0.036}, "rms_displacement_by_axis_at_298_K_Å": {"Y": {"a": 0.08, "b": 0.089, "c": 0.087}, "Ni": {"a": 0.111, "b": 0.085, "c": 0.088}, "Sn": {"a": 0.087, "b": 0.074, "c": 0.079}}}, "ground_state": {"method": "r²SCAN", "program": "dft", "energy_above_hull_meV_per_atom": 0, "magnetic_order": "none"}, "notes_on_the_results": {"notes": ["The zone's boundary is listed only where a wave doubles the cell. The softest mode there has 47% of its kinetic energy on Sn, 32% on Y and 21% on Ni, and moves the atoms mostly along b.", "The spectrum has no gap wider than 6 cm⁻¹.", "The remaining notes are on the crystal's structure and ground state.", "Learned potentials relaxed some other structures of this formula and put them higher, and DFT didn't calculate them, so one may still be lower."]}, "run_times": {"this_property": ["r²SCAN single point, 69 runs: from 22 s (12 atoms, 512 k-points) to 8.9 min (48 atoms, 128 k-points) on 16 vCPUs, summing to 2.7 h.", "phonopy, phonon spectrum and thermal properties from given force constants (12 atoms): 1 s on 4 vCPUs (Intel Xeon).", "phonopy, phonon density of states from given force constants (12 atoms): 1 s on 4 vCPUs (Intel Xeon).", "phonopy, phonon dispersion from given force constants (12 atoms): 1 s on 4 vCPUs (Intel Xeon).", "Together these used 43 vCPU-hours."]}}